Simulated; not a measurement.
{"formula": "Mg8Sb", "space_group": "I4/mmm", "property": "optical response and colour of a metal", "method": {"name": "r²SCAN", "program": "dft", "known_error": "In our tests on 21 metals, its reflectance near 633 nm missed the measured one by 4 percentage points in the median, but by 19 to 28 in copper, TiN and AuAl₂, and in an earlier test by 38 in VN."}, "notes": ["The spectrum is that of independent particles, without local fields or spin–orbit coupling. The free electrons' damping isn't calculated, but taken as 0.1 eV. The transitions between bands are smeared by 0.1 eV, and their lifetimes, which would smooth peaks and dips, are left out.", "A reflectance is a flat surface's at normal incidence, and the colour is that of its mirror reflection in daylight. They and ε are means over polarisations. The film is free-standing and has that mean ε, and the sunlight is AM1.5G. The sphere is far smaller than the wavelength, and a value for a range is a mean over photon energy.", "The lowest plasmon is taken as the first energy at which ε₁ rises through zero with an ε₂ under 2, or under 5 if that zero is sharp. The strongest peak of energy loss can lie far higher. Over 8 eV ε₁ often grazes zero, so the plasmon can be many eV wide, and another zero could have counted. Its energy hasn't been tested against measurement."], "values": {"unscreened_plasma_energy_of_free_electrons_eV": 6.2, "least_unscreened_plasma_energy_over_polarisations_eV": 5.97, "polarisation_of_plasmon_and_onset": "along c", "lowest_plasmon_eV": 11.84, "interband_onset_eV": null, "reflectance_percent": {"450 nm": 78, "550 nm": 81, "633 nm": 83, "650 nm": 84}, "permittivity_at_633_nm": {"ε1": -24, "ε2": 13}, "interband_ε2": {"0.5 eV": 168, "0.75 eV": 81, "1 eV": 53, "1.25 eV": 33, "1.5 eV": 22, "2 eV": 12, "3 eV": 6.1, "5 eV": 1.4}, "plasmonic_quality_−ε1/ε2_at_633_nm": 1.9, "colour_CIELAB": {"L*": 92, "a*": 1, "b*": 2, "C*": 2}, "sunlight_absorbed_by_an_opaque_piece_percent": 16, "daylight_through_a_10_nm_film_percent": 24, "width_of_hyperbolic_range_eV": 0.0, "absorption_of_a_small_sphere_in_water_um2_per_um3": {"400 to 700 nm": 10, "700 to 1350 nm": 1.6}, "mean_interband_ε2_from_800_to_2500_nm": 61}, "structure": {"cell": {"a": 9.707, "c": 4.344}, "sites": [["Mg", "8h", 0.332, 0.332, 0], ["Mg", "8i", 0.335, 0, 0], ["Sb", "2a", 0, 0, 0]], "relaxed_in": "r²SCAN", "starting_structure": "a calculated one from the Alexandria database"}, "ground_state": {"method": "r²SCAN", "program": "dft", "energy_above_hull_meV_per_atom": 90, "magnetic_order": "none"}, "notes_on_the_results": {"notes": ["The free electrons' plasma energy is 6.20 eV (6.0 across c and 6.6 along c). The plasmon is given for light polarised along c, where the crystal conducts best. With the transitions between bands, the lowest plasmon lies at 11.84 eV, where that polarisation's ε₁ rises through zero and ε₂, with the free electrons' part, is 0.12.", "For light polarised along c, the ε₂ of the transitions between bands is already over 1 at 0.3 eV, the lowest energy that is looked at, so no onset is given. A clear window, in which it stays under 1 just above the plasmon, is looked for only where the plasmon lies under 5 eV.", "At 633 nm, depending on the polarisation, it reflects 84% across c and 81% along c, a contrast of 3 points.", "The absorption of a small sphere of it in water has no strong, clear peak between 0.5 and 5 eV, but rises to 241 μm² per μm³ by 5 eV. The sphere's plasmon needs ε₁ near −3.5 and a small ε₂."]}, "run_times": {"this_property": ["r²SCAN single point with independent-particle optics (9 atoms, 320 k-points, 80-point k-mesh for the optics, 108 bands, k·p interpolation between the k-points): 66 s on 4 vCPUs (AMD EPYC)."]}}